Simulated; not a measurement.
{"formula": "Ba2Sc2Bi2S", "space_group": "I4/mmm", "property": "surface energy and work function", "of": {"face": "(1 0 1)", "terminations": ["Bi, with Sc at 0.56 Å beneath it as cut", "Ba, with ScS at 0.83 Å beneath it as cut"]}, "method": {"name": "r²SCAN+rVV10 on a slab", "program": "dft", "known_error": "In our r²SCAN tests on four faces of Fe and Ni, work functions were 0.25 to 1.0 eV too low, and Fe's mean surface energy matched measurement; other magnets' are untested."}, "notes": ["The slab was started in the crystal's magnetic order, and no other was tried at the face.", "The surface stress is rough: in our test on one face of a metal, it went from 0.8 to 1.9 N/m with the mesh and the thickness.", "The cut breaks 10.9 Ba–Bi (3.64 to 3.75 Å), 4.4 Sc–Bi (3.24 Å), 4.4 Sc–Sc (3.50 Å) and 2.2 Sc–S (2.47 Å) bonds per nm², for the two new faces together.", "The slab's two sides differ, so its energy and stress are their means, and any pair of numbers is in the order of the terminations.", "The slab is bare and stoichiometric. A learned potential (PET-OMat) chose its cut and starting positions, from which r²SCAN+rVV10 relaxed it, with its middle held. A reconstruction may have been missed, and no other thickness was tried.", "The values leave out spin–orbit coupling."], "caution": "Some of these results are doubtful; see the notes after them.", "values": {"mean_surface_energy_J_per_m2": 0.78, "work_function_eV": [3.94, 2.7], "mean_tensile_surface_stress_averaged_over_directions_N_per_m": 0.4, "outer_atoms_move_out_from_slab_middle_A": [{"Bi": -0.07}, {"Ba": 0.0}]}, "structure": {"cell": {"a": 4.948, "c": 17.868}, "sites": [["Ba", "4e", 0, 0, 0.1732], ["Sc", "4c", 0, 0.5, 0], ["Bi", "4e", 0, 0, 0.383], ["S", "2a", 0, 0, 0]], "relaxed_in": "r²SCAN+rVV10", "starting_structure": "a calculated one from the Alexandria database", "slab": {"atoms": 21, "thickness_A": 14.3, "surface_cell": {"a": 4.95, "b": 9.59, "gamma": 104.9}}}, "ground_state": {"method": "r²SCAN+rVV10", "program": "dft", "energy_above_hull_meV_per_atom": 21, "magnetic_order": "ferromagnetic", "kind_of_order_is_decided_in_this_method": false}, "notes_on_the_results": {"notes": ["Those differ slightly, which adds to the error of any difference between the runs, and can by itself fail a check.", "Another cut of this face gives 0.75 J/m².", "Another cut of this face gives 0.77 J/m², as the mean of its two sides.", "The remaining notes are on the crystal's structure and ground state.", "The magnetic order is undecided, since the lowest states are too close to rank with confidence. DFT often gives a metal weak moments that the real one lacks, so this one's may not be real."]}, "run_times": {"this_property": ["The learned potential PET-OMat, first guess at the structure, which DFT may not use (7 atoms): 9 s on 4 vCPUs (Intel Xeon).", "The learned potential PET-OMat, screening and relaxations of candidate slabs, 3 runs (at most 96 atoms): from 40 s (1 face) to 2.1 min (13 faces) on 16 vCPUs (AMD EPYC), summing to 3.6 min.", "r²SCAN+rVV10 relaxation in a fixed cell, 7 runs (spin-polarised, cell with vacuum): from 23 s (14 atoms, 64 k-points, 5 steps) to 8.5 min (21 atoms, 32 k-points, 7 steps) on 16 vCPUs, summing to 29 min.", "r²SCAN+rVV10 single point (14 atoms, 121 k-points, spin-polarised, cell with vacuum): 2.7 min on 16 vCPUs (Intel Xeon).", "r²SCAN+rVV10 single point, 11 runs (spin-polarised): from 62 s (7 atoms, 968 k-points) to 3.9 min (21 atoms, 55 k-points, cell with vacuum) on 16 vCPUs, summing to 25 min.", "Together these used 16 vCPU-hours.", "These runs were for 7 cuts of its faces together."]}}